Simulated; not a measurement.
{"formula": "CoRuAl2", "space_group": "P4/mmm", "property": "relaxed structure and formation energy", "method": {"name": "r²SCAN", "program": "dft", "known_error": "On magnetic metals in our tests, it missed measured formation enthalpies by 0.08 eV per atom and volumes by 2% on average. Its competing phases and elements may have used any of our builds. Put on one zero, their energies agreed within 0.13 meV per atom in nine of ten, but about one magnetic run in fifty ended in another state."}, "notes": ["A learned potential took the relaxation's first steps, and DFT finished it. No distortion of lower symmetry was looked for, except any that an order of spins or orbitals brings, so the crystal may be unstable against one.", "The hull is built from a list of measured and predicted phases of these elements, in the same method. Most of those were relaxed by a learned potential and then loosely by DFT, which in a few left the potential's cell as it was.", "In our tests the cohesive energies of 22 transition metals missed by 0.4 eV per atom on average, and a compound carries its elements' errors in proportion.", "The states at the Fermi level are averaged over about 0.1 eV.", "The formation energy is relative to ferromagnetic fcc Co (lower in r²SCAN than its usual form), hcp Ru and fcc Al.", "r²SCAN puts the magnetic metals Cr, Fe and Co too low in energy beside many of their compounds, so one that has been made can seem unstable, most of all where that element is among its competing phases. In our tests, the formation energies of CoSb, Co₂P, Zr₂Co, HfCo₂, FeGe, FeSi and Cr₃Si lay about 0.1 to 0.2 eV per atom above measured ones, but those of Pt's alloys with Cr or Fe (CrPt₃, FePt, FePt₃ and Fe₃Pt) lay about as far below."], "caution": "Some of these results are doubtful; see the notes after them.", "values": {"formation_energy_eV_per_atom": -0.615, "energy_above_hull_meV_per_atom": 27, "cohesive_energy_eV_per_atom": 5.17, "band_gap_eV": 0.0, "states_at_fermi_level_per_eV_per_atom": 0.48, "unenhanced_sommerfeld_coefficient_mJ_per_K2_per_mol_of_atoms": 1.13, "density_g_per_cm3": 7.15, "volume_Å3_per_atom": 12.42, "magnetic_order": "antiferromagnetic", "kind_of_order_is_decided_in_this_method": true, "net_moment_μB_per_formula_unit": 0.0, "dimensions_of_bonding": 3, "is_polar": false, "nearest_neighbours_Å": {"Co–Al": 2.5, "Ru–Al": 2.55}, "neighbours": {"Co": "8 Al at 2.50 Å, 2 Ru at 2.90 Å and 4 Co at 2.93 Å", "Ru": "8 Al at 2.55 Å, 2 Co at 2.90 Å and 4 Ru at 2.93 Å", "Al": "4 Co at 2.50 Å, 4 Ru at 2.55 Å and 6 Al (1 at 2.81, 4 at 2.93 and 1 at 2.99 Å)"}, "lowest_mixture_of_other_formulas": [{"formula": "Co5RuAl6", "space_group": "Cmmm", "share_of_atoms": 0.6, "formation_energy_eV_per_atom": -0.573, "structure_is_from": "Alexandria"}, {"formula": "RuAl", "space_group": "Pm-3m", "share_of_atoms": 0.4, "formation_energy_eV_per_atom": -0.712, "structure_is_from": "the Materials Project"}], "energy_above_that_mixture_meV_per_atom": 14}, "structure": {"cell": {"a": 2.928, "c": 5.797}, "sites": [["Co", "1a", 0, 0, 0], ["Ru", "1b", 0, 0, 0.5], ["Al", "2h", 0.5, 0.5, 0.2423]], "relaxed_in": "r²SCAN", "before_relaxation": {"source": "a calculated one from the Open Quantum Materials Database", "space_group": "P4/mmm", "cell": {"a": 2.935, "c": 5.847}, "sites": [["Co", "1a", 0, 0, 0], ["Ru", "1b", 0, 0, 0.5], ["Al", "2h", 0.5, 0.5, 0.2421]]}}, "notes_on_the_results": {"notes": ["The crystal lies 27 meV per atom above another structure of this formula, one from the Materials Project in space group Fm-3m. That structure has a formation energy of −0.642 eV per atom and 12.3 Å³ per atom, and is listed with 4 atoms in its primitive cell. On its own mesh of k-points, that structure's gap is zero in r²SCAN.", "DFT often gives a metal weak moments that the real one lacks, so this one's may not be real.", "In its magnetic order, a distortion strains the crystal by up to 0.7%, which is averaged out in the structure that is given."]}, "run_times": {"relaxation_and_ground_state": ["The learned potential PET-OMat, first guess at the structure, which DFT may not use (4 atoms): 8 s on 4 vCPUs (AMD EPYC).", "r²SCAN single point, 13 runs: from 7 s (4 atoms, 648 k-points, light settings) to 23 s (8 atoms, 400 k-points, spin-polarised, light settings) on 4 vCPUs (Intel Xeon), summing to 3.1 min.", "r²SCAN single point, 3 runs (spin-polarised): from 18 s (16 atoms, 200 k-points, light settings) to 59 s (16 atoms, 1,024 k-points) on 16 vCPUs, summing to 98 s.", "r²SCAN relaxation, 2 runs (4 atoms, 810 k-points, spin-polarised, 5 steps): 23 to 27 s each on 4 vCPUs (Intel Xeon).", "r²SCAN relaxation, 6 runs (spin-polarised): from 17 s (8 atoms, 400 k-points, 6 steps) to 76 s (16 atoms, 1,024 k-points, 4 steps) on 16 vCPUs, summing to 3.1 min.", "r²SCAN single point with band energies (8 atoms, 2,048 k-points, bands at 328 k-points, spin-polarised): 85 s on 16 vCPUs (Intel Xeon).", "Together these used 1.9 vCPU-hours."]}}